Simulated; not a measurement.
{"material": "amorphous Ta₇₆Si₂₄ oxide", "nominal_atomic_percent": {"O": 70.41, "Si": 7.1, "Ta": 22.49}, "how_its_cells_were_made": "The learned potential PET-MAD-S 1.6 cooled 6 melts of about 98 atoms (starting temperature 4100 to 4300 K) at 90 to 95 K/ps, with its pressure corrected to DFT's, to 45% of their starting temperature, and then to 300 K in a few ps. VASP, in r²SCAN+rVV10 without spin, then relaxed each glass's atoms and volume at 0 K. Springs kept the hot anions from pairing. So fast a quench leaves more disorder than a real glass has, and the composition may really crystallise or unmix.", "cell": "Number 1 of 6. One cell's values scatter about the glass's.", "atoms_in_the_cell": {"O": 69, "Si": 7, "Ta": 22}, "structure": {"method": "A learned potential's quench, last relaxed in r²SCAN+rVV10 by our DFT code.", "cubic_cell_side_angstrom": 11.355, "positions_angstrom": {"O": [[10.07, 1.66, 3.41], [5.38, 6.34, 11.22], [7.62, 5.41, 0.04], [10.49, 3.68, 0.8], [0.7, 4.31, 2.81], [4.27, 5.09, 1.57], [3.72, 2.06, 2.34], [1.42, 10.8, 0.22], [10.41, 0.81, 11.22], [1.92, 6.42, 0.91], [1.91, 3.81, 0.7], [4.31, 3.75, 7.76], [10.65, 6.38, 1.93], [3.44, 1.56, 11.2], [10.58, 2.94, 9.44], [2.08, 5.03, 5.93], [8.59, 10.89, 2.92], [0.01, 8.37, 3.51], [7.92, 2.67, 10.22], [5.5, 1.92, 9.55], [11.21, 9.92, 9.47], [6.41, 4.36, 6.25], [4.96, 2.07, 4.88], [5.28, 10.17, 9.77], [1.09, 1.44, 2.13], [6.72, 0.57, 11.33], [6.35, 5.2, 8.69], [8.75, 6.61, 9.31], [5.46, 7.55, 8.9], [0.01, 7.57, 8.28], [4.48, 4.67, 4.3], [4.53, 6.13, 6.79], [5.85, 3.18, 0.53], [8.83, 10.14, 0.36], [5.39, 10.23, 4.25], [2.17, 6.98, 4.16], [8.09, 10.58, 8.96], [10.75, 3.58, 5.03], [9.97, 5.17, 7.29], [0.75, 4.78, 8.33], [6.74, 4.15, 2.9], [10.0, 9.8, 7.19], [3.31, 1.29, 7.68], [7.57, 10.86, 6.32], [3.53, 10.89, 2.32], [3.22, 0.23, 5.07], [6.66, 9.49, 1.74], [7.72, 2.42, 4.57], [8.98, 8.35, 2.34], [3.9, 4.02, 10.37], [4.16, 8.19, 1.85], [7.18, 8.37, 10.61], [6.26, 1.0, 2.9], [11.21, 6.31, 5.22], [6.43, 6.74, 2.36], [1.84, 2.56, 9.5], [8.42, 2.16, 1.34], [7.1, 8.38, 4.49], [4.84, 9.35, 7.0], [0.94, 11.15, 6.86], [1.64, 2.2, 4.73], [11.1, 8.79, 0.93], [0.97, 8.56, 5.93], [3.4, 8.08, 10.43], [4.64, 7.53, 4.47], [0.78, 2.63, 7.11], [7.54, 8.62, 7.23], [11.17, 5.65, 10.62], [2.36, 9.23, 8.28]], "Si": [[0.75, 7.55, 4.68], [0.64, 3.16, 8.65], [5.4, 4.9, 7.42], [8.45, 9.96, 7.44], [8.26, 9.71, 1.88], [6.51, 2.1, 10.81], [10.54, 7.95, 2.2]], "Ta": [[9.62, 2.49, 11.06], [6.14, 3.47, 4.62], [0.57, 9.36, 7.59], [0.17, 4.73, 6.23], [3.68, 3.39, 0.82], [4.56, 0.58, 3.64], [8.21, 1.4, 3.0], [0.45, 5.15, 1.03], [2.49, 0.63, 1.24], [6.37, 9.44, 5.87], [4.24, 8.92, 8.8], [10.98, 10.34, 11.19], [3.66, 7.01, 0.55], [2.08, 1.11, 6.29], [7.09, 10.23, 10.49], [6.31, 5.13, 1.35], [6.92, 6.57, 9.9], [0.3, 2.66, 3.55], [3.55, 6.0, 5.13], [3.77, 2.56, 9.13], [5.71, 8.3, 3.12], [10.52, 6.07, 8.88]]}}, "density": {"method": "The volume that VASP's r²SCAN+rVV10 gave after the learned potential's quench.", "known_error": "It was 4% from the measured density (root mean square) in 45 oxide glasses and dense films.", "g_per_cm3": 5.99}, "thermal_conductivity": {"method": "Calculated by the harmonic theory of Allen and Feldman, in r²SCAN+rVV10 without spin, by our plane-wave PAW DFT code. That relaxed the cell's atoms again at its volume, to 0.003 eV/Å, and found its force constants by perturbation theory, at 500 eV and Γ. They were interpolated to 4×4×4 wavevectors, with the long-ranged forces of the Born charges. A mode's diffusivity sums its couplings to the others by the heat flux, and we gave that sum's delta function a Gaussian's standard deviation of 1.2 meV, which is four spacings of the lower half of the modes. The modes have Bose–Einstein statistics, and the structure is frozen at every temperature. Anharmonicity, the long free paths of sound waves, any electrons' heat and a film's interfaces are left out.", "known_error": "It usually reads low, and it failed its check on films. For about 55 bulk oxide glasses at room temperature, it gave a median 0.8 of the measured value, and 0.65 to 1.1 for eight in ten. About a quarter of those were measured as diffusivities, which we multiplied by our own heat capacities. For 19 oxide and nitride films the median was 0.8 too, but that range was 0.5 to 1.6, and it predicted the changes between one laboratory's films no better than assuming none. In–Zn and In–Ga–Zn oxides read 0.45 to 0.75, and no oxide of Hf or Zr could be checked. Other temperatures are nearly unchecked, and the cold values can be much lower still, as Si₃N₄'s was at 100 K.", "at_300_k_w_per_m_k": 0.614, "along_x_y_and_z_at_300_k_w_per_m_k": [0.629, 0.565, 0.648], "by_temperature_w_per_m_k": {"100 K": 0.33, "150 K": 0.438, "200 K": 0.514, "250 K": 0.57, "300 K": 0.614, "400 K": 0.674, "500 K": 0.711, "600 K": 0.735}}, "dielectric_response": {"method": "Perturbation theory in r²SCAN+rVV10 by our DFT code, on a shifted 2×2×2 mesh, with the ions' part from the harmonic modes at Γ. One soft mode can dominate that part in a cell.", "known_error": "These weren't themselves checked against measurements. In 356 oxide cells both constants were a median 2% above those of a method in VASP, whose static constant erred by about 25% against measured oxides. That one was 1.6 to 1.8 times too high for five of nine films with much La or Zr, and only 0.4 to 0.6 of the four highest measured constants, those of Nb₂O₅, SrTa₂O₆, LaLuO₃ and a bismuth borate.", "electronic_dielectric_constant": 3.59, "static_dielectric_constant": 17.6, "mean_born_charges_e": {"O": -2.3, "Si": 3.78, "Ta": 6.01}}, "run_times": ["r²SCAN+rVV10 relaxation, perturbation theory with a field and Allen–Feldman sums in our DFT code (98 atoms): 499 s on 16 vCPUs (AMD EPYC)."]}